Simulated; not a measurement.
{"material": "amorphous Sn₅₃In₃₁Al₁₆ oxide", "family": "amorphous oxide semiconductors", "design": {"base": "Sn", "second": "In", "second_percent": 31, "third": "Al", "third_percent": 16, "fourth": null, "fourth_percent": 0}, "nominal_atomic_percent": {"Al": 5.79, "In": 11.21, "O": 63.83, "Sn": 19.17}, "method": "The learned potential PET-MAD-S 1.6 cooled 6 melts of about 100 atoms (starting temperature 3500 to 4000 K) at 77 to 87 K/ps, with its pressure corrected to DFT's, to 45% of their starting temperature, and then to 300 K in a few ps. r²SCAN+rVV10 then relaxed each glass's atoms and volume at 0 K. Springs kept the hot anions from pairing. So fast a quench leaves more disorder than a real glass has, and the composition may really crystallise or unmix. VASP then calculated the cells in r²SCAN+rVV10 at one k-point, without spin. A cell counts as relaxed if no force is over 0.15 eV/Å. A learned potential proposes how the ions follow a strain or a field, and directions in which it slides are pinned. That can leave one cell's modulus a fifth too high. The moduli are Voigt's averages, an upper bound. Neighbours are counted within 1.32 times the cation's usual distance to its three nearest anions, and their means are over the cations. The mean bond length averages each kind of bond's median. The formation energy is from the elements' crystals and molecules, whose runs had their own cutoff and k-meshes, with no correction. The electrons' responses are plain r²SCAN's. ε∞ is from our DFT code, by perturbation theory on a 3×3×3 mesh, with the cells as VASP had relaxed them. The ions' part of κ is VASP's, with Born charges from a finite field at one k-point. The spectrum is VASP's, of independent electrons on a 3×3×3 mesh, with the empty bands raised by HSE06's shift. Tauc's line is fitted where α is 30,000 to 200,000 per cm, and no gap is given where it ends well below the cells' lowest transitions. The index is at 633 nm, from our DFT code's ε∞, with that spectrum's dispersion.", "check_against_measurements": {"summary": "Against measurements on dense films and bulk glasses of oxides and oxynitrides, this method's mean error, and its root-mean-square error in a change, were: density 1% low and 5% (45 cases); Young's modulus 18% low and 21% (29 cases); index 1% high and 3% (34 cases); dielectric constant κ 3% low and 37% (76 cases); Tauc gap 13% low and 23% (31 cases, and 1 with no value). Over amorphous materials of all sorts, they were 1% high and 2% for 50 bond lengths, and 1% high and 13% for 53 coordination numbers. No formation energy or thermal conductivity was compared. Those cases had ε∞ from VASP's finite field at one k-point, so the index and κ with our DFT code's ε∞ haven't been compared with measurements.", "properties": {"density": {"bar": "met", "least_change_taken_as_resolved": "12%"}, "Young's modulus": {"bar": "missed, with an error in a change of 21% (23% among films), against a bar of 11% and 64% for predicting no change", "least_change_taken_as_resolved": "26%"}, "refractive index": {"bar": "missed, with an error in a change of 4.1% among films, against a bar of 3.5% and 19% for predicting no change", "least_change_taken_as_resolved": "7%"}, "dielectric constant κ": {"bar": "missed, with an error in a change of 37% (45% among films), against a bar of 15% and 90% for predicting no change", "least_change_taken_as_resolved": "57%"}, "mean bond length": {"bar": "missed, with an error in a change of 2.7% among films, against a bar of 2% and 22% for predicting no change", "least_change_taken_as_resolved": "4%"}, "mean coordination number": {"bar": "missed, with an error in a change of 13% (15% among films), against a bar of 10% and 69% for predicting no change", "least_change_taken_as_resolved": "17%"}}}, "density_g_per_cm3": {"mean": 6.237, "standard_error": 0.051, "cells": 6}, "youngs_modulus_gpa": {"mean": 121.958, "standard_error": 4.75, "cells": 6}, "refractive_index": {"mean": 2.083, "standard_error": 0.014, "cells": 4}, "static_dielectric_constant": {"mean": 14.508, "standard_error": 0.798, "cells": 4}, "mean_coordination": {"mean": 5.588, "standard_error": 0.041, "cells": 6}, "mean_bond_length_angstrom": {"mean": 2.06, "standard_error": 0.005, "cells": 6}, "formation_energy_ev_per_atom": {"mean": -1.966, "standard_error": 0.007, "cells": 6}, "reuss_lower_bound_on_youngs_modulus_gpa": 112.61, "neighbours": {"Al": {"O": {"number": 4.743, "median_distance_angstrom": 1.82}}, "In": {"O": {"number": 5.776, "median_distance_angstrom": 2.166}}, "O": {"Al": {"number": 0.436, "median_distance_angstrom": 1.82}, "In": {"number": 1.016, "median_distance_angstrom": 2.166}, "Sn": {"number": 1.717, "median_distance_angstrom": 2.058}}, "Sn": {"O": {"number": 5.737, "median_distance_angstrom": 2.058}}}, "notes_on_the_results": {"remarks": ["HSE06's highest filled and lowest empty levels at Γ, which may be a defect's, lie 2.47, 2.25, 2.50, 2.50 eV apart in the cells. It puts the six levels on each side of the gap 1.12 eV further apart, on average, than r²SCAN does.", "No Tauc gap is given, since the fitted line ends below the cells' lowest transitions.", "The cells' own indices are 2.044, 2.094, 2.107, 2.085, and those cells' mean density is 6.224 g/cm³."]}, "run_times": ["r²SCAN response to a field in our DFT code, 4 runs (97 to 102 atoms): 28 to 32 s each on one H100."]}